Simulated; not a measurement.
{"formula": "Ti2MoGe", "space_group": "P4/mmm", "property": "optical response and colour of a metal", "method": {"name": "r²SCAN", "program": "dft", "known_error": "In our tests on 21 metals, its reflectance near 633 nm missed the measured one by 4 percentage points in the median, but by 19 to 28 in copper, TiN and AuAl₂, and in an earlier test by 38 in VN."}, "notes": ["The spectrum is that of independent particles, without local fields or spin–orbit coupling. The free electrons' damping isn't calculated, but taken as 0.1 eV. The transitions between bands are smeared by 0.1 eV, and their lifetimes, which would smooth peaks and dips, are left out.", "A reflectance is a flat surface's at normal incidence, and the colour is that of its mirror reflection in daylight. They and ε are means over polarisations. The film is free-standing and has that mean ε, and the sunlight is AM1.5G. The sphere is far smaller than the wavelength, and a value for a range is a mean over photon energy. The dip is the lowest clear local minimum from 390 to 750 nm, and its place is only rough.", "The lowest plasmon is taken as the first energy at which ε₁ rises through zero with an ε₂ under 2, or under 5 if that zero is sharp. The strongest peak of energy loss can lie far higher. Over 8 eV ε₁ often grazes zero, so the plasmon can be many eV wide, and another zero could have counted. Its energy hasn't been tested against measurement."], "structure": {"cell": {"a": 3.293, "c": 5.746}, "sites": [["Ti", "2g", 0, 0, 0.2489], ["Mo", "1c", 0.5, 0.5, 0], ["Ge", "1d", 0.5, 0.5, 0.5]], "relaxed_in": "r²SCAN", "starting_structure": "a calculated one from the Alexandria database"}, "values": {"unscreened_plasma_energy_of_free_electrons_eV": 3.61, "least_unscreened_plasma_energy_over_polarisations_eV": 3.44, "polarisation_of_plasmon_and_onset": "along c", "lowest_plasmon_eV": 16.28, "interband_onset_eV": null, "reflectance_percent": {"450 nm": 54, "550 nm": 57, "633 nm": 58, "650 nm": 57}, "permittivity_at_633_nm": {"ε1": 8.3, "ε2": 31}, "dip_in_reflectance": {"wavelength_nm": 410, "reflectance_percent": 52}, "interband_ε2": {"0.5 eV": 35, "0.75 eV": 32, "1 eV": 32, "1.25 eV": 29, "1.5 eV": 31, "2 eV": 31, "3 eV": 20, "5 eV": 11}, "colour_CIELAB": {"L*": 80, "a*": 0, "b*": 3, "C*": 3}, "sunlight_absorbed_by_an_opaque_piece_percent": 43, "daylight_through_a_10_nm_film_percent": 15, "width_of_hyperbolic_range_eV": 0.0, "absorption_of_a_small_sphere_in_water_um2_per_um3": {"400 to 700 nm": 9.9, "700 to 1350 nm": 3.3}, "mean_interband_ε2_from_800_to_2500_nm": 31}, "ground_state": {"method": "r²SCAN", "program": "dft", "energy_above_hull_meV_per_atom": 78, "magnetic_order": "none"}, "notes_on_the_results": {"notes": ["The free electrons' plasma energy is 3.61 eV (3.4 across c and 3.9 along c). The plasmon is given for light polarised along c, where the crystal conducts best. That polarisation's ε₁ first rises through zero at 0.60 eV, but with an ε₂ of 24 that is too damped to count as a plasmon. The lowest zero that is sharp, or has little loss, is the plasmon at 16.28 eV.", "Up to 8 eV, the mean ε₂ of the transitions between bands has a local peak of 35 at 1.7 eV. For light polarised along c, the ε₂ of the transitions between bands is already over 1 at 0.3 eV, the lowest energy that is looked at, so no onset is given. A clear window, in which it stays under 1 just above the plasmon, is looked for only where the plasmon lies under 5 eV.", "At 633 nm, depending on the polarisation, it reflects 56% across c and 61% along c, a contrast of 5 points.", "The absorption of a small sphere of it in water has no strong, clear peak between 0.5 and 5 eV, but rises to 46 μm² per μm³ by 5 eV. The sphere's plasmon needs ε₁ near −3.5 and a small ε₂.", "From 2.44 eV to 2.81 eV, ε₁ is negative for one polarisation and positive for another, and that is the widest of several such stretches. But to count as hyperbolic it has to be larger in size than ε₂ in both, and no such range is 0.05 eV wide. Within that stretch it comes nearest at 2.60 eV, where ε is −3.4 + 23i across c and 7.3 + 23i along c."]}, "run_times": {"this_property": ["r²SCAN single point with independent-particle optics (4 atoms, 968 k-points, 484-point k-mesh for the optics, 63 bands, k·p interpolation between the k-points): 39 s on 4 vCPUs (AMD EPYC)."]}}